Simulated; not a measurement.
{"fragment": "Ir(C2H4)2(acac)", "formula": "IrC9H15O2", "abbreviations": {"acac": "acetylacetonate, C5H7O2"}, "face": "Ir(100)", "about": "Part of a network of reactions for the thermal atomic layer deposition of Ir on itself. The slab was cut from the crystal at rev-vdW-DF2's lattice (a = 3.859 Å), and is 7.7 Å thick, with its lowest 60% of atoms held. In rev-vdW-DF2 its surface energy is 22% above that of the lowest face that was tried, (111). In rev-vdW-DF2's tests of this slab with Cl, CO and an adatom, a finer k-mesh than the energies' moved an energy of adsorption by up to 0.009 eV (0.5%), a wider cell (where the site was the same) by 0.02 eV (0.9%), and more held layers by 0.06 eV (3.3%), where the percentages are of those energies' mean size. This face is as it was cut. A real clean Ir(100) takes on a denser, nearly hexagonal top layer, which many adsorbates undo, and which wasn't calculated.", "method": "Plane-wave PAW DFT. rev-vdW-DF2 made the structures and vibrations, from starts that learned potentials proposed, and r²SCAN+rVV10, optB88-vdW and RPBE are single points on those structures. optB88-vdW is close kin to rev-vdW-DF2, so their agreement shows little, and RPBE has no dispersion, so it binds large fragments too weakly. A star marks what is adsorbed. Each fragment is alone in its cell on a clean face, where a film that grows is crowded and rough. Energies are electronic, with no zero-point energy unless they say so. The slab is Ir125, with its lowest 75 atoms held, in a cell of 1.86 nm² by 25 Å, with a dipole correction. Its k-mesh is 2×2 shifted for structures and 3×3 shifted for energies, which are extrapolated from a Gaussian smearing of 0.2 eV. Each energy had a search for lower electronic states. rev-vdW-DF2's also tested for a magnet, and the other methods have spin only where it found one. Free molecules and solids were relaxed in rev-vdW-DF2 too, in cells and meshes of their own, and each method has one cutoff for them and the slab. Atoms count as bonded within 1.22 times the sum of their covalent radii plus 0.1 Å, and hollows of different stacking aren't told apart. Wavenumbers are with the slab held still, so by the reduced mass the stretch of a bond to one of its atoms is too low, by up to about half where that atom is much the lighter.", "search": "The learned potential PET-MAD relaxed 112 starts, which were made by bringing the free molecule down onto the face, and as that could put its centre on the slab, 72 more that were docked. It then tried 96 changes to the lowest. Another learned potential relaxed 144 more starts. DFT relaxed 4 of the proposed structures.", "known_errors": ["Against 9 binding energies of H, O and small molecules on Ru, Rh and Ir, derived from measurements, the mean absolute error was 0.33 eV (29% of the mean size) in rev-vdW-DF2, 0.49 (43%) in r²SCAN+rVV10, 0.33 (29%) in optB88-vdW and 0.29 (25%) in RPBE. In rev-vdW-DF2, all of them were too strong. RPBE's error is mostly that of NH₃ and two alkanes, which it binds too weakly or not at all. In rev-vdW-DF2, 7 differences between them of over 0.2 eV (0.61 on average) were 25% off, and 100% had the right sign. So rev-vdW-DF2 missed our pass mark (0.2 eV and 25%, with differences under 50% off and 85% right in sign). Trends between faces are barely tested. No measured case had a halogen, a precursor or a large ligand, or was on Mo or a compound.", "In all 26 whole reactions that were checked against tabulated enthalpies (of metal halides, carbonyls and RuO₄), all four methods put the way from the gaseous precursor to the film too far uphill, by a mean 1.6 to 1.9 eV a molecule (47% to 57% of the mean size). Their spread doesn't show this error, and how it's shared among the steps is unknown.", "A random 75 early fragments were searched again, about three times as hard and from another seed. In rev-vdW-DF2 that found a state over 0.1 eV lower (3% of a mean formation energy) in 6 of them, by at most 0.8 eV. The larger ones among them had had about 50 to 65 starts on PET-MAD, where later ones have 112."], "first_starts_that_became_something_else_on_PET-MAD": {"Ir(CH2CH)(C2H4)(acac)* + H*": 16, "IrH(CH2CH)(C2H4)(acac)*": 11, "Ir(C2H4)(CH2C)(acac)* + 2 H*": 5, "IrH(C2H4)(CH2C)(acac)* + H*": 1, "others": 1}, "adsorption_energy_eV": {"reaction": "Ir(C2H4)2(acac)(g) → Ir(C2H4)2(acac)*", "rev-vdW-DF2": -3.59, "r²SCAN+rVV10": -4.29, "optB88-vdW": -3.46, "RPBE": -0.67, "range": "3.62 eV, 121% of their mean size (0.83 eV without RPBE)", "signs": "agree"}, "formation_energy_eV": {"reaction": "Ir(solid) + 9 CH4(g) + 2 H2O(g) → Ir(C2H4)2(acac)* + 12.5 H2(g)", "rev-vdW-DF2": 6.93, "r²SCAN+rVV10": 7.34, "optB88-vdW": 6.78, "RPBE": 11.0, "range": "4.22 eV, 53% of their mean size (0.56 eV without RPBE)", "signs": "agree"}, "desorption": {"about": "Whole, by detailed balance with an ideal gas, assuming that every collision sticks with no barrier, on 15 sites a nm². It may react sooner. The adsorbate's atoms vibrate harmonically on a rigid slab, with imaginary modes and those under 50 cm⁻¹ raised to that, which understates the entropy of what is loosely bound.", "°C": [200, 300, 400], "rev-vdW-DF2_zero_point_change_on_adsorbing_eV": -0.1, "free_energy_of_adsorption_at_10_Pa_eV": {"rev-vdW-DF2": [-2.08, -1.74, -1.42], "r²SCAN+rVV10": [-2.77, -2.44, -2.11], "optB88-vdW": [-1.95, -1.62, -1.29]}, "log10_rate_constant_per_s": {"rev-vdW-DF2": [-18.5, -11.7, -7.1], "r²SCAN+rVV10": [-25.9, -17.9, -12.3], "optB88-vdW": [-17.1, -10.6, -6.1], "range": [8.8, 7.3, 6.2]}, "unbound_at_this_structure_or_too_weakly_bound_for_a_rate_in": ["RPBE"]}, "in_rev-vdW-DF2": {"bonded": "Ir to 4 Ir; C to 1 Ir (×3); H to 1 Ir; O to 1 Ir", "bonds_to_the_slab_Å": {"Ir1–Ir(s)": [2.65, 2.76, 2.77, 2.93], "C5–Ir(s)": [2.1], "H6–Ir(s)": [1.98], "C20–Ir(s)": [2.21], "C22–Ir(s)": [2.15], "O27–Ir(s)": [2.04]}, "own_bonds_Å": {"Ir1–C2": 2.12, "C2–C5": 1.5, "C5–H6": 1.17, "Ir1–C8": 2.21, "Ir1–C11": 2.18, "C8–C11": 1.41, "C14–C18": 1.51, "Ir1–O19": 2.18, "C18–O19": 1.27, "C18–C20": 1.46, "C20–C22": 1.51, "C22–C23": 1.52, "Ir1–O27": 2.21, "C22–O27": 1.43}, "bader_charge_e": -0.28, "bader_charges_e": {"Ir1": 0.57, "C2": -0.08, "C5": -0.18, "C8": -0.09, "C11": -0.09, "C14": 0.01, "C18": 0.81, "O19": -1.07, "C20": -0.12, "C22": 0.37, "C23": 0.03, "O27": -0.92}, "work_function_eV": {"clean": 5.81, "with_it": 4.75}, "d_band_centre_of_the_bonded_atoms_when_clean_eV": -2.03, "largest_move_of_a_slab_atom_Å": 0.13, "wavenumbers_cm-1": "48 71 81 91 114 123 129 143 156 168 174 177 197 210 225 252 261 276 310 345 385 414 444 459 464 527 536 560 602 618 667 726 752 764 803 834 919 920 936 953 970 984 1001 1002 1011 1035 1045 1109 1127 1143 1171 1183 1188 1201 1294 1335 1337 1344 1380 1399 1411 1417 1418 1423 1469 1473 2242 2900 2919 2928 2939 2985 2990 2997 3006 3019 3026 3036 3047 3096 3122", "poses_and_their_eV_above_it_on_the_structures_mesh": [["Ir to 4 Ir; C to 1 Ir (×3); H to 1 Ir; O to 1 Ir", 0.0], ["Ir to 4 Ir; C to 1 Ir (×3); O to 1 Ir", 0.12], ["Ir to 4 Ir; C to 2 Ir (×2); H to 1 Ir (×2); C to 1 Ir (×2); O to 1 Ir", 0.14], ["Ir to 4 Ir; C to 2 Ir; H to 1 Ir; C to 1 Ir", 0.48]], "structure_Å": "Ir1 0.00 0.00 2.03; C2 -1.40 -1.36 2.85; H3 -0.85 -2.13 3.41; H4 -1.94 -0.69 3.54; C5 -2.30 -2.06 1.87; H6 -3.38 -1.63 1.93; H7 -2.40 -3.14 2.05; C8 1.63 -1.06 3.09; H9 1.48 -2.14 3.09; H10 2.60 -0.72 2.72; C11 0.91 -0.24 3.99; H12 1.33 0.73 4.28; H13 0.21 -0.67 4.70; C14 -2.56 3.37 3.46; H15 -2.39 3.39 4.55; H16 -2.69 4.39 3.09; H17 -3.47 2.79 3.27; C18 -1.38 2.68 2.82; O19 -1.32 1.43 3.01; C20 -0.41 3.51 2.11; H21 -0.48 4.55 2.46; C22 1.06 3.13 2.01; C23 1.94 3.78 3.07; H24 1.64 3.41 4.07; H25 1.83 4.87 3.05; H26 2.99 3.52 2.90; O27 1.36 1.74 1.98; Ir(s) -1.25 1.09 -0.03; Ir(s) -1.21 -1.62 0.12; Ir(s) 1.55 1.13 0.04; Ir(s) 1.48 -1.61 0.07; Ir(s) -3.99 -1.59 0.05; Ir(s) -1.22 3.82 0.08; Ir(s) 1.51 3.85 0.04"}, "run_times": ["a search for a fragment's poses with the learned potential PET-MAD (152 atoms): 2,824 s on 16 vCPUs (AMD EPYC).", "relaxations with a learned potential, and not DFT (152 atoms): 38 s on one shared H100.", "rev-vdW-DF2 relaxation of a slab, 5 runs (125 to 152 atoms): 186 to 2,551 s each on 16 vCPUs (AMD EPYC, Intel Xeon).", "a run of the DFT code that needed more memory, 2 runs (125 to 152 atoms): 450 to 582 s each on 16 vCPUs (Intel Xeon).", "rev-vdW-DF2 single point on a slab, with a search for lower electronic states, 2 runs (125 to 152 atoms): 863 to 912 s each on 32 vCPUs (Intel Xeon).", "r²SCAN+rVV10 single point on a slab, with a search for lower electronic states, 2 runs (125 to 152 atoms): 405 to 651 s each on 16 vCPUs (AMD EPYC, Intel Xeon).", "optB88-vdW single point on a slab, with a search for lower electronic states, 2 runs (125 to 152 atoms): 155 to 235 s each on 16 vCPUs (AMD EPYC).", "RPBE single point on a slab, with a search for lower electronic states, 2 runs (125 to 152 atoms): 231 to 240 s each on 16 vCPUs (Intel Xeon).", "rev-vdW-DF2 single point on a slab, with a search for lower electronic states (125 atoms): 291 s on 16 vCPUs (Intel Xeon).", "rev-vdW-DF2 force constants of an adsorbate by finite differences in the DFT code, 5 runs (152 atoms): 1,410 to 3,502 s each on 16 vCPUs (AMD EPYC, Intel Xeon)."]}